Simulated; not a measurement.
{"formula": "Ba5CrN5", "space_group": "C2/m", "property": "band gap under pressure", "method": {"name": "r²SCAN+rVV10, from cells of slightly less and more volume with the shape and atoms relaxed, at 0 K", "program": "dft", "known_error": "In our tests of r²SCAN on nine mostly stiff crystals without moments, the gap's dE/d ln V was on average 1.0 eV from the measured one and its dE/dP 7 meV per GPa, though a soft crystal's error per GPa can be many times that."}, "caution": "Some of these results are doubtful; see the notes after them.", "structure": {"cell": {"a": 10.524, "b": 11.676, "c": 9.368, "beta": 111.1}, "sites": [["Ba", "4i", 0.0758, 0, 0.2019], ["Ba", "4i", 0.3363, 0, 0.0065], ["Ba", "4i", 0.3873, 0, 0.6157], ["Ba", "8j", 0.1705, 0.2647, 0.7562], ["Cr", "4g", 0, 0.2424, 0], ["N", "4i", 0.3496, 0, 0.3111], ["N", "8j", 0.0589, 0.3281, 0.1622], ["N", "8j", 0.1299, 0.1535, 0.9922]], "relaxed_in": "r²SCAN+rVV10", "starting_structure": "a calculated one from the Materials Project"}, "values": {"gap_slope_with_pressure_meV_per_GPa": 1.6, "gap_slope_with_log_volume_eV": -0.06, "least_direct_gap_slope_with_log_volume_eV": -0.07, "hydrostatic_bulk_modulus_GPa": 35.8}, "ground_state": {"method": "r²SCAN+rVV10", "program": "dft", "energy_above_hull_meV_per_atom": 0, "band_gap_eV": 0.21, "magnetic_order": "none"}, "notes_on_the_results": {"notes": ["With 1% less and more volume (steps of 0.01 in ln V), and the shape and atoms relaxed, the pressure changes by +0.36 and −0.35 GPa, which is a bulk modulus of 35.8 GPa. Each 1% of volume changes a by 0.27%, b by 0.16% and c by 0.58%, and the angles too.", "The r²SCAN+rVV10 gap changes by +1 meV when squeezed and by −1 meV when stretched, so dE/d ln V is −0.06 eV and dE/dP is 1.6 meV per GPa.", "The least direct gap changes by +1 meV when squeezed and by −1 meV when stretched, so its dE/d ln V is −0.07 eV and its dE/dP is 1.9 meV per GPa.", "A slope of under 1 eV in the volume is within the method's error, so even its sign is unsure.", "The remaining notes are on the crystal's structure and ground state.", "In r²SCAN+rVV10, a gap as narrow as this crystal's is often half the real one, or less."]}, "run_times": {"this_property": ["r²SCAN+rVV10 relaxation in a fixed cell, 7 runs (22 atoms, 96 k-points): from 17 s (1 step) to 53 s (5 steps) on 16 vCPUs (AMD EPYC), summing to 4.5 min.", "r²SCAN+rVV10 single point with band energies, 3 runs (22 atoms, 45 k-points, bands at 109 k-points): 23 to 30 s each on 16 vCPUs (AMD EPYC), summing to 77 s.", "Together these used 93 vCPU-minutes."]}}